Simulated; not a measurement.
{"formula": "SrMg8Rh4", "space_group": "I4/mmm", "property": "relaxed structure and formation energy", "method": {"name": "r²SCAN", "program": "dft", "known_error": "On alloys and other crystals with few anions or none in our tests, it missed measured formation enthalpies by 0.05 eV per atom and volumes by 1.5% on average. Its competing phases and elements may have used any of our builds. Put on one zero, their energies agreed within 0.13 meV per atom in nine of ten, but about one magnetic run in fifty ended in another state."}, "notes": ["A learned potential took the relaxation's first steps, and DFT finished it. No distortion of lower symmetry was looked for, except any that an order of spins or orbitals brings, so the crystal may be unstable against one.", "The hull is built from a list of measured and predicted phases of these elements, in the same method. Most of those were relaxed by a learned potential and then loosely by DFT, which in a few left the potential's cell as it was.", "In our tests the cohesive energies of 22 transition metals missed by 0.4 eV per atom on average, and a compound carries its elements' errors in proportion.", "The states at the Fermi level are averaged over about 0.1 eV.", "A label such as Mg1 counts that element's sites, in the structure's order.", "The formation energy is relative to fcc Sr (ferromagnetic in r²SCAN, unlike the real metal; the moments lower that metal by about 8 meV per Sr atom), hcp Mg and fcc Rh.", "Our list of phases has no other structure of this formula, so none was compared."], "values": {"formation_energy_eV_per_atom": -0.334, "energy_above_hull_meV_per_atom": 63, "cohesive_energy_eV_per_atom": 3.2, "band_gap_eV": 0.0, "states_at_fermi_level_per_eV_per_atom": 0.45, "unenhanced_sommerfeld_coefficient_mJ_per_K2_per_mol_of_atoms": 1.05, "density_g_per_cm3": 4.7, "volume_Å3_per_atom": 18.85, "magnetic_order": "none", "dimensions_of_bonding": 3, "is_polar": false, "nearest_neighbours_Å": {"Mg–Rh": 2.73, "Sr–Mg": 3.05}, "neighbours": {"Sr": "12 Mg (4 at 3.05 and 8 at 3.57 Å) and 8 Rh at 3.56 Å", "Mg1": "4 Rh at 2.82 Å, 5 Mg (2 at 2.94, 2 at 3.05 and 1 at 3.10 Å) and 1 Sr at 3.05 Å", "Mg2": "4 Rh at 2.73 Å, 6 Mg (2 at 2.94, 2 at 2.97 and 2 at 3.05 Å) and 2 Sr at 3.57 Å [distorted icosahedron]", "Rh": "8 Mg (4 at 2.73 and 4 at 2.82 Å), 2 Rh at 2.89 Å and 2 Sr at 3.56 Å [distorted icosahedron]"}, "lowest_mixture_of_other_formulas": [{"formula": "Mg2Rh", "space_group": "I4/mmm", "share_of_atoms": 0.692, "formation_energy_eV_per_atom": -0.429, "structure_is_from": "the Materials Project"}, {"formula": "SrMg2Rh", "space_group": "Cmcm", "share_of_atoms": 0.308, "formation_energy_eV_per_atom": -0.328, "structure_is_from": "OQMD"}], "energy_above_that_mixture_meV_per_atom": 63}, "structure": {"cell": {"a": 9.204, "c": 5.784}, "sites": [["Sr", "2a", 0, 0, 0], ["Mg", "8i", 0.3316, 0, 0], ["Mg", "8j", 0.2719, 0.5, 0], ["Rh", "8f", 0.25, 0.25, 0.25]], "relaxed_in": "r²SCAN", "before_relaxation": {"source": "a calculated one from the Alexandria database", "space_group": "I4/mmm", "cell": {"a": 9.256, "c": 5.831}, "sites": [["Sr", "2a", 0, 0, 0], ["Mg", "8i", 0.3309, 0, 0], ["Mg", "8j", 0.2726, 0.5, 0], ["Rh", "8f", 0.25, 0.25, 0.25]]}}, "notes_on_the_results": {"notes": ["No lower state came from starting with parallel or opposed spins."]}, "run_times": {"relaxation_and_ground_state": ["The learned potential PET-MAD, first guess at the structure, which DFT may not use (13 atoms): 10 s on 4 vCPUs (Intel Xeon).", "r²SCAN single point, 7 runs (13 atoms): from 10 s (6×6×6 k-mesh, light settings) to 27 s (160 k-points, spin-polarised, light settings) on 4 vCPUs (AMD EPYC), summing to 2.0 min.", "r²SCAN single point, 5 runs (spin-polarised, light settings): from 8 s (13 atoms, 160 k-points) to 29 s (26 atoms, 108 k-points) on 16 vCPUs, summing to 82 s.", "r²SCAN relaxation (13 atoms, 160 k-points, 5 steps): 9 s on 16 vCPUs (AMD EPYC).", "r²SCAN single point with band energies (13 atoms, 180 k-points, bands at 94 k-points): 13 s on 16 vCPUs (AMD EPYC).", "Together these used 37 vCPU-minutes."]}}